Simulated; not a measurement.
{"formula": "Y2Fe14B", "space_group": "P4_2/mnm", "property": "the elastic constants, and the bulk, shear and Young's moduli, in HSE06", "method": {"name": "small strains in HSE06, starting from the crystal as relaxed in HSE06", "program": "dft", "run_in": "HSE06", "in_general": "The crystal is relaxed in HSE06, with D3 dispersion if its ground state is in HSE06+D3 or has layers, chains or molecules, and strained slightly along each independent direction, in its magnetic order. Each cell's atoms are relaxed on a coarse k-mesh, and r²SCAN's change of stress on a fine one corrects for that, except in magnetic, correlated or nearly gapless insulators. The moduli are Hill's means at 0 K. The DFT code relaxes the crystal and each strained cell's atoms, and gives the stresses. Our own scripts combine them and fit the constants.", "caveats": ["Those differ slightly, which adds to the error of any difference between the runs, and can by itself fail a check."]}, "caution": "Some of these results are doubtful; see the notes after them.", "structure": {"cell": {"a": 8.865, "c": 12.224}, "sites": [["Y", "4f", 0.1468, 0.1468, 0], ["Y", "4g", 0.2649, 0.7351, 0], ["Fe", "4c", 0, 0.5, 0], ["Fe", "4e", 0, 0, 0.3849], ["Fe", "8j", 0.1831, 0.1831, 0.2548], ["Fe", "8j", 0.4011, 0.4011, 0.2989], ["Fe", "16k", 0.0352, 0.6386, 0.1765], ["Fe", "16k", 0.0649, 0.7275, 0.3716], ["B", "4f", 0.3741, 0.3741, 0]], "relaxed_in": "HSE06", "starting_structure": "a measured one from the Crystallography Open Database"}, "values": {"bulk_modulus_in_HSE06_in_GPa": null, "shear_modulus_in_HSE06_in_GPa": null, "Young's_modulus_in_HSE06_in_GPa": null}, "notes_on_the_results": {"notes": ["There are no reliable elastic constants in HSE06. A strained cell lies 2.0 meV per atom higher than it would if its stress were linear in the strain, so the stresses give no reliable elastic constants. That can happen where a strain lets an open shell's orbitals or spins settle into another state, or where the crystal is near an instability.", "A linear fit to the stresses all the same gives, in GPa, C₁₁ = 168, C₁₂ = 108, C₁₃ = 64.0, C₃₃ = 201, C₄₄ = 65.3, C₆₆ = 47.6 (atoms relaxed under strains of about 2%, x along a and y in the plane of a and b). Hill's mean of those gives a bulk modulus of 112 GPa and a shear modulus of 53.0 GPa. These numbers may be far off, and don't count as results."]}, "run_times": {"this_calculation": ["r²SCAN relaxation in a fixed cell for the elastic constants, 3 runs (68 atoms, 100 k-points, spin-polarised): from 54 min to 89 min (both of those: 6 steps) on 16 vCPUs, summing to 3.5 h.", "r²SCAN relaxation in a fixed cell for the elastic constants, 2 runs (68 atoms, 100 k-points, spin-polarised, 7 steps): 47 to 56 min each on 32 vCPUs (AMD EPYC).", "HSE06 relaxation in a fixed cell for the elastic constants, 5 runs (68 atoms, 4 k-points, spin-polarised): from 73 min (6 steps) to 6.9 h (15 steps) on 32 vCPUs, summing to 21 h.", "r²SCAN single point for the elastic constants, 3 runs (68 atoms, 4 k-points, spin-polarised): 61 to 65 s each on 4 vCPUs (AMD EPYC), summing to 3.1 min.", "r²SCAN single point for the elastic constants, 2 runs (68 atoms, 4 k-points, spin-polarised): 48 s each on 16 vCPUs (Intel Xeon).", "r²SCAN single point for the elastic constants, 3 runs (68 atoms, 100 k-points, spin-polarised): 11 to 45 min each on 16 vCPUs (Intel Xeon), summing to 89 min.", "r²SCAN single point for the elastic constants, 2 runs (68 atoms, 100 k-points, spin-polarised): 7.4 to 8.8 min each on 32 vCPUs (AMD EPYC).", "Together these used 818 vCPU-hours."]}}